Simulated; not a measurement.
{"formula": "V4CH3", "space_group": "R-3m", "property": "magnetic ground state among collinear orders", "method": {"name": "r²SCAN", "program": "dft", "known_error": "On metals of V to Ni other than oxides and halides in our tests, it told rightly whether a magnet has a net moment or is an antiferromagnet in 82 of 96, made strong magnets' net moments 14% too large on average, and gave moments to 13 of 22 that have no magnetic order. Its competing phases and elements may have used any of our builds. Put on one zero, their energies agreed within 0.13 meV per atom in nine of ten, but about one magnetic run in fifty ended in another state."}, "notes": ["The moments are spins alone, and a site's is that within a sphere whose radius is about 0.4 of its atom's shortest bond.", "A label such as V1 counts that element's sites, in the structure's order.", "Moments that are too large can reverse the polarisation's sign, as they do in iron.", "In our tests r²SCAN made most magnetic metals' net moments too large, a few by over half. A weak moment can be several times too large, and even a large one may not be real."], "caution": "Some of these results are doubtful; see the notes after them.", "structure": {"cell": {"a": 2.86, "c": 27.151}, "sites": [["V", "6c", 0, 0, 0.1265], ["V", "6c", 0, 0, 0.3748], ["C", "3a", 0, 0, 0], ["H", "3b", 0, 0, 0.5], ["H", "6c", 0, 0, 0.247]], "relaxed_in": "r²SCAN", "starting_structure": "a calculated one, made by putting other elements into a structure from the Materials Project or the Crystallography Open Database and relaxing it with the learned potential PET-OMat"}, "values": {"magnetic_order": "ferromagnetic", "kind_of_order_is_decided_in_this_method": false, "net_moment_μB_per_formula_unit": 1.06, "magnetisation_T": 0.19, "site_moments_μB": {"V1": 0.41, "V2": -0.04}, "spin_polarisation_at_fermi_level_percent": -20, "list_of_orders": [{"order": "parallel spins", "energy_meV_per_magnetic_atom": 0}, {"order": "spins opposed in all of the V1–V1 pairs at 6.87 Å", "energy_meV_per_magnetic_atom": 2.8}, {"order": "no moments", "energy_meV_per_magnetic_atom": 10.5}]}, "ground_state": {"method": "r²SCAN", "program": "dft", "energy_above_hull_meV_per_atom": 67}, "notes_on_the_results": {"notes": ["By their coarse meshes of k-points, the list's energies can be several meV off.", "The polarisation is averaged over about 0.1 eV, and is negative since it favours the minority spin.", "Another structure of this formula, one from Alexandria in space group P2/c, lies 8 meV per atom below the crystal.", "The magnetic order is undecided, since the lowest states are too close to rank with confidence. One of them has opposed spins and no net moment, and the values are for another. DFT often gives a metal weak moments that the real one lacks, so this one's may not be real.", "This is the lowest state found from 14 collinear starts. The list's distances and energies, per magnetic atom, are from rougher runs with fewer k-points, on the structure relaxed from parallel spins. With the two compared states relaxed and with the full k-points, the best other state lies 2.6 meV per magnetic atom higher. The atoms that count as magnetic here are half of the V."]}}